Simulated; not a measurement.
{"formula": "Sc2Pd3Ga5", "space_group": "Cmc2_1", "property": "Bader charges", "method": {"name": "r²SCAN, with Bader's analysis of the density", "program": "our DFT code", "known_error": "In our tests on over 100 crystals, our DFT code's and VASP's mean charges of an element differed by 0.01 e in the median, and by about 0.3 e at most, in perchlorates, where our DFT code's match a calculation with all the electrons."}, "notes": ["Sites are numbered by element in the order of the structure's list, and are given only where an element's atoms differ by 0.05 e or more.", "A Bader charge is not an oxidation state: in a salt it's usually smaller, and in an alloy it also counts how the atoms share the space.", "Our own script averages the atoms' charges, and gives any maximum of the density on a bond between two like atoms of a non-metal or metalloid to those atoms.", "Electrons between the atoms, as in an electride, count as an atom's unless the density has a maximum there."], "structure": {"cell": {"a": 4.258, "b": 24.359, "c": 6.458}, "sites": [["Sc", "4a", 0, 0.0145, 0], ["Sc", "4a", 0, 0.3262, 0.017], ["Pd", "4a", 0, 0.1039, 0.7273], ["Pd", "4a", 0, 0.2758, 0.5288], ["Pd", "4a", 0, 0.4475, 0.786], ["Ga", "4a", 0, 0.1044, 0.3288], ["Ga", "4a", 0, 0.2051, 0.8169], ["Ga", "4a", 0, 0.2084, 0.234], ["Ga", "4a", 0, 0.3785, 0.4838], ["Ga", "4a", 0, 0.452, 0.186]], "relaxed_in": "r²SCAN", "starting_structure": "a calculated one from the Alexandria database"}, "values": {"mean_charges_e": {"Sc": 1.58, "Pd": -1.17, "Ga": 0.07}, "charges_of_unlike_sites_e": {"Pd1": -1.16, "Pd2": -1.09, "Pd3": -1.27, "Ga1": -0.05, "Ga2": 0.15, "Ga3": 0.0, "Ga4": 0.31, "Ga5": -0.07}, "mean_basin_volumes_Å3": {"Sc": 11.7, "Pd": 21.2, "Ga": 16.1}}, "ground_state": {"method": "r²SCAN", "program": "our DFT code", "energy_above_hull_meV_per_atom": 45, "magnetic_order": "none"}, "run_times": {"this_property": ["Our DFT code, r²SCAN single point with Bader charges (20 atoms, 336 k-points): 81 s on 16 vCPUs (Intel Xeon)."]}}